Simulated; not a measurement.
{"material": "amorphous Ti₇₈Hf₂₂ oxide", "nominal_atomic_percent": {"Hf": 7.33, "O": 66.67, "Ti": 26.0}, "how_its_cells_were_made": "The learned potential PET-MAD-S 1.6 cooled 6 melts of about 100 atoms (starting temperature 2900 to 3300 K) at 65 to 72 K/ps, with its pressure corrected to DFT's, to 45% of their starting temperature, and then to 300 K in a few ps. VASP, in r²SCAN+rVV10 without spin, then relaxed each glass's atoms and volume at 0 K. Springs kept the hot anions from pairing. So fast a quench leaves more disorder than a real glass has, and the composition may really crystallise or unmix.", "cell": "Number 2 of 6. One cell's values scatter about the glass's.", "atoms_in_the_cell": {"Hf": 8, "O": 68, "Ti": 26}, "structure": {"method": "A learned potential's quench, last relaxed in r²SCAN+rVV10 by our DFT code.", "cubic_cell_side_angstrom": 10.502, "positions_angstrom": {"Hf": [[0.93, 4.99, 7.59], [10.26, 1.02, 1.13], [8.26, 4.67, 10.0], [2.8, 7.8, 6.94], [8.28, 9.59, 6.42], [2.34, 1.95, 9.44], [5.35, 8.58, 4.83], [2.57, 9.89, 3.64]], "O": [[2.03, 3.88, 8.87], [8.67, 0.44, 10.41], [9.63, 4.06, 8.38], [8.35, 1.04, 2.18], [3.07, 4.23, 6.47], [1.61, 6.27, 6.07], [7.36, 5.73, 1.1], [1.61, 9.23, 7.68], [9.12, 8.08, 5.43], [7.95, 4.02, 3.32], [10.25, 5.93, 4.34], [6.74, 7.66, 6.21], [2.59, 6.18, 8.27], [10.44, 6.74, 7.97], [1.85, 3.39, 3.92], [4.29, 8.02, 8.41], [8.7, 2.97, 0.44], [8.94, 9.11, 8.4], [9.06, 7.37, 2.56], [0.62, 3.28, 6.43], [5.2, 5.35, 7.13], [1.53, 7.31, 2.4], [5.97, 0.66, 1.8], [5.52, 9.33, 10.1], [9.89, 0.44, 6.47], [2.53, 1.52, 7.27], [3.97, 2.38, 4.95], [3.0, 7.62, 0.46], [6.12, 3.36, 1.21], [4.62, 5.54, 9.93], [6.71, 8.98, 3.14], [3.66, 0.29, 9.38], [6.23, 2.92, 6.37], [7.82, 6.49, 8.69], [0.83, 10.03, 2.29], [5.11, 1.08, 7.33], [4.33, 3.12, 9.14], [6.89, 6.55, 3.5], [1.02, 2.47, 0.59], [0.22, 8.11, 0.19], [4.71, 5.22, 2.08], [3.71, 2.06, 0.75], [3.92, 8.14, 3.32], [9.73, 5.97, 10.42], [6.57, 1.9, 4.14], [6.84, 4.04, 8.76], [1.45, 0.8, 4.99], [0.41, 1.5, 8.47], [2.94, 5.74, 3.83], [4.37, 10.47, 4.25], [6.3, 1.21, 9.83], [3.3, 10.0, 1.64], [8.93, 2.56, 5.48], [6.62, 10.22, 5.36], [8.87, 10.49, 4.31], [8.0, 1.69, 7.91], [4.25, 6.98, 5.57], [7.89, 8.34, 0.25], [1.22, 0.07, 10.34], [5.37, 7.45, 1.33], [2.66, 4.42, 1.21], [4.19, 9.34, 6.45], [5.64, 4.54, 4.41], [0.15, 4.92, 2.04], [7.95, 5.27, 5.83], [6.7, 9.68, 7.91], [1.86, 8.5, 4.92], [0.02, 2.03, 2.92]], "Ti": [[6.32, 2.39, 8.19], [3.81, 4.75, 8.33], [7.28, 1.83, 0.82], [5.29, 1.33, 5.48], [10.02, 1.32, 4.56], [4.2, 5.18, 5.26], [7.5, 9.78, 9.63], [7.17, 7.62, 1.82], [1.64, 9.16, 0.79], [8.61, 6.66, 4.48], [2.27, 2.69, 5.53], [10.39, 6.67, 1.54], [6.53, 4.84, 2.55], [1.28, 3.57, 2.15], [1.18, 0.33, 7.06], [9.64, 2.44, 7.5], [9.51, 7.5, 9.2], [1.37, 6.74, 4.35], [7.14, 0.29, 3.36], [4.33, 3.92, 0.63], [7.4, 3.51, 4.99], [3.55, 6.73, 2.25], [4.56, 0.38, 0.62], [4.86, 9.89, 8.18], [4.59, 7.45, 10.14], [6.9, 6.11, 7.14]]}}, "density": {"method": "The volume that VASP's r²SCAN+rVV10 gave after the learned potential's quench.", "known_error": "It was 4% from the measured density (root mean square) in 45 oxide glasses and dense films.", "g_per_cm3": 5.39}, "thermal_conductivity": {"method": "Calculated by the harmonic theory of Allen and Feldman, in r²SCAN+rVV10 without spin, by our plane-wave PAW DFT code. That relaxed the cell's atoms again at its volume, to 0.003 eV/Å, and found its force constants by perturbation theory, at 500 eV and Γ. They were interpolated to 4×4×4 wavevectors, with the long-ranged forces of the Born charges. A mode's diffusivity sums its couplings to the others by the heat flux, and we gave that sum's delta function a Gaussian's standard deviation of 1.2 meV, which is four spacings of the lower half of the modes. The modes have Bose–Einstein statistics, and the structure is frozen at every temperature. Anharmonicity, the long free paths of sound waves, any electrons' heat and a film's interfaces are left out.", "known_error": "It usually reads low, and it failed its check on films. For about 55 bulk oxide glasses at room temperature, it gave a median 0.8 of the measured value, and 0.65 to 1.1 for eight in ten. About a quarter of those were measured as diffusivities, which we multiplied by our own heat capacities. For 19 oxide and nitride films the median was 0.8 too, but that range was 0.5 to 1.6, and it predicted the changes between one laboratory's films no better than assuming none. In–Zn and In–Ga–Zn oxides read 0.45 to 0.75, and no oxide of Hf or Zr could be checked. Other temperatures are nearly unchecked, and the cold values can be much lower still, as Si₃N₄'s was at 100 K.", "at_300_k_w_per_m_k": 1.05, "along_x_y_and_z_at_300_k_w_per_m_k": [1.01, 1.07, 1.08], "by_temperature_w_per_m_k": {"100 K": 0.455, "150 K": 0.678, "200 K": 0.845, "250 K": 0.966, "300 K": 1.05, "400 K": 1.17, "500 K": 1.23, "600 K": 1.27}}, "dielectric_response": {"method": "Perturbation theory in r²SCAN+rVV10 by our DFT code, on a shifted 2×2×2 mesh, with the ions' part from the harmonic modes at Γ. One soft mode can dominate that part in a cell.", "known_error": "These weren't themselves checked against measurements. In 356 oxide cells both constants were a median 2% above those of a method in VASP, whose static constant erred by about 25% against measured oxides. That one was 1.6 to 1.8 times too high for five of nine films with much La or Zr, and only 0.4 to 0.6 of the four highest measured constants, those of Nb₂O₅, SrTa₂O₆, LaLuO₃ and a bismuth borate.", "electronic_dielectric_constant": 5.4, "static_dielectric_constant": 29.3, "mean_born_charges_e": {"Hf": 5.51, "O": -2.63, "Ti": 5.19}}, "run_times": ["r²SCAN+rVV10 relaxation, perturbation theory with a field and Allen–Feldman sums in our DFT code (102 atoms): 617 s on 16 vCPUs (AMD EPYC)."]}